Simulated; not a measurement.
{"film": "amorphous In–Zn oxide (In:Zn = 1:2)", "defect": "one H in an oxygen vacancy", "series": "Single H atoms in oxygen vacancies in amorphous In–Zn oxide (In:Zn = 1:2), from site to site", "method": "Plane-wave PAW DFT in our DFT code, at the one k-point (¼, ¼, ¼) and at the film's own fixed lattice. r²SCAN found the structures, with the middle of a smooth cutoff at 330 eV in the searches and then at 540 eV. HSE06, DD-PBE0 and HISS are single points at those structures, at 510 eV. DD-PBE0 has 1/ε∞ = 0.249 of exact exchange, by the film's calculated ε∞, and HISS is a double range-separated hybrid. An even number of electrons was relaxed without spin, and then tested for a lower magnetic state in r²SCAN, but in the hybrids only at saddles with a narrow gap. \"HSE06, relaxed\" is no single point, but has each structure converged again in HSE06. At each charge DFT relaxed starting structures about the site, and for a full shell that stayed there a learned potential proposed more. The lowest form at the site was taken, which needn't be the lowest in the cell. Where hops were searched, it then settled, step by step, into any lower minimum that it reaches with its electrons kept, either over less than 0.2 eV or, if that minimum is no hop away, by a way no higher than its lowest hop. Values are for the settled form unless they say otherwise. Only forms with the H on metal were searched, and a hydroxyl beside trapped electrons may lie lower. Further electrons count as the defect's if a metal within 4.2 Å of the H has a good share of them, so their trap may be a new bond beside it. Some starts at −1 moved metals or an O by 1 to 3 Å to make room for one, and how fast such a form arises is unknown. The learned potential followed up only the first round of those starts, and only where that gave a new or lower form. A formation energy has the Fermi level at the conduction edge, counts O from ½O₂ and H from ½H₂ at rest, and has Kumagai and Oba's correction for a charge's images. A level (q/q′) is the Fermi level at which those charges tie. Levels are counted from the same method's conduction edge in the perfect cell, with its atoms at rest, so a negative one is in the gap and a positive one in the band. That edge is at Γ, from a 2×2×2 mesh. Electrons that spread over more than a quarter of the atoms are the band's, and give no value. Atoms' shares and charges, lengths and harmonic wavenumbers are r²SCAN's. A free energy adds the ideal gas and three modes for each atom that comes or goes, and no other change in the film's vibrations or edges. To see whether the glass itself had relaxed, each full shell's form was undone, with any missing O put back in the best of up to 25 holes. A form one hop away wasn't, and may include such a gain. It's the end of one of the lowest few hops, and others may end lower. In, Ga and Zn count as bonded to O within 2.65, 2.35 and 2.5 Å, and to H within 2.45, 2.2 and 2.25. A bond to O is broken or made if it passes that by 0.15 Å on both sides. Coordinates are in Å from the O, the vacant site, the H or the middle of two H.", "film's_making": "The film is modelled by 7 cubic, periodic and stoichiometric cells of 156 atoms, with no surface and no hydrogen of their own. A learned potential cooled each from a melt, at 10 K/ps from 1,900 to 700 K, at no pressure. 1 more of this film's cells was dropped for beginning to crystallise. r²SCAN relaxed the cells to zero pressure, though a cube keeps a shear stress of about 1 GPa, and aged them: it put a vacancy (neutral, and +2) or a proton at each O, or a hydride beside each metal atom, relaxed, undid that and relaxed again, and kept any form that was over 0.04 eV lower with no O–O or metal–metal bond. A wider search can still find lower ones. A sputtered or ALD film isn't made so, and its structure may differ.", "known_errors": "At 34 sites r²SCAN's search was repeated with twice the effort and another seed. Of their 60 forms, 49 kept their energy within 0.05 eV. Seven came out lower, by up to 0.4 eV (about 30% of r²SCAN's gap), and four higher, by up to 0.75. Forms in five compositions were relaxed again in cells eight times as large, in r²SCAN at the lower cutoff and with no new search. Some bare vacancies then gave their electrons to the band, and fell by 0.4 to 1.5 eV (30% of r²SCAN's gap or more), so the small cell can hold forms that a film wouldn't. They were all three neutral ones whose filled level lay within 0.3 eV of the conduction edge, three of 13 from there to 0.7, and seven of nine at +1 within 0.6, but none of 13 deeper forms. With electrons kept at the defect, 39 levels moved by 0.05 eV (root mean square; 4% of that gap), and 81 formation energies by 0.06, but 20 others, in which more than five atoms move over 0.5 Å, by 0.18 (15%). At the same structures, 16 r²SCAN levels differed in VASP by 0.04 eV, and 40 formation energies by 0.07 (root mean squares; 3 and 5% of the gap). From each method's conduction edge, 29 levels lay on average 0.57 eV higher in r²SCAN than in the RPA with G₀W₀'s edge, and 0.40 higher in HSE06 (19 and 14% of G₀W₀'s gap). DD-PBE0's and HISS's differed from the RPA's by 2 and 5% of it (root mean squares), though their gaps are 17% wider. Those tests were made before starts that rearrange the film were added at −1. With about twice the starts, that form's energy then stayed within 0.05 eV at 11 of 16 sites, fell at two, by up to 0.7 eV (about half of r²SCAN's gap), and rose at three, by up to 0.5. In cells eight times as large, 20 forms with two electrons trapped beside one H were relaxed again too. Five of the nine whose filled level lay over r²SCAN's conduction edge or within 0.3 eV of it gave them to the band, but none of 11 deeper ones. With their electrons kept, their levels moved by 0.05 eV (root mean square; 3% of r²SCAN's gap). ", "lab_check": "We found no measured thermodynamic level or formation energy of this defect in an amorphous film, so those and their trends with composition are unchecked. In crystalline ZnO, r²SCAN makes H on an O site a shallow donor, as is observed. Five of hydrogen's harmonic wavenumbers in crystalline ZnO and In₂O₃ were 5.3% from measured ones in r²SCAN (root mean square, with the stretches' anharmonicity taken out), which just misses our bar of 5%. This defect's two were 8% low and 5% high. HSE06's gap of amorphous InGaZnO₄ is 21% under measured ones, and DD-PBE0's and HISS's are 8 to 9% over.", "cell": {"atoms": "In24 Zn48 O84", "side_Å": 12.48, "film's_density_g/cm³": 6.17}, "site": "cell 4, site 146 (In2Zn), an O that was chosen at random, apart from its cell's others", "that_O_in_the_perfect_film": {"its_metals_(and_how_many_O_each_has)": "Zn at 1.88 Å (4 O), In at 2.03 Å (5 O), In at 2.05 Å (5 O)", "Bader_charge_e": -1.28, "electron's_potential_energy_over_the_mean_at_O_eV": -0.01, "atoms_within_3.5_Å_xyz": "O 0.00 0.00 0.00; Zn 1.03 1.29 0.90; In -1.65 0.83 -0.84; In 0.26 -1.97 0.49; O 2.27 1.81 -0.53; O -1.54 -2.46 -0.55; O 2.42 -1.74 0.01; O -0.49 2.00 -2.31; O -3.09 -0.13 0.65; O 1.78 0.67 2.59; In 3.08 -0.05 -1.05; O 0.35 -1.95 2.65; O 0.50 3.03 1.59; O -2.48 -0.25 -2.42"}, "cell's_gap_eV": {"r²SCAN": 0.91, "HSE06": 2.02, "DD-PBE0": 2.7, "HISS": 2.91, "HSE06, relaxed": 2.09}, "calculated_static_permittivity_in_the_correction": 14.1, "charges": [{"charge": "+1", "starting_structures": "28", "hydrogen_is": "H on metal", "hydrogen": [{"nearest_O_Å": 2.656, "its_metals": "Zn at 1.64 Å (3 O), In at 1.89 Å (4 O), In at 2.45 Å (4 O)", "Bader_charge_e": -0.44}], "from_the_chosen_site_Å": 0.45, "film's_change": {"furthest_move": "O by 0.81 Å", "move_over_0.5_Å": "2 O and 1 Zn", "bonds_broken": "1 In–O and 1 Zn–O", "bonds_made": "1 In–O and 1 Zn–O"}, "atoms_within_3.5_Å_xyz": "H 0.00 0.00 0.00; Zn 1.09 1.10 0.54; In -1.44 0.60 -1.07; In 0.49 -2.37 0.34; O -1.21 -2.21 -0.85; O 1.91 0.48 2.16; O -2.92 -0.28 0.37; O 2.38 1.57 -0.82; O -0.27 1.76 -2.54; O 2.47 -1.87 -0.32; O 0.63 2.83 1.28; O 0.61 -2.20 2.41; O -2.34 2.42 -0.50", "H's_wavenumbers_cm⁻¹": [1558, 1005, 464], "formation_energy_eV": {"r²SCAN": 2.83, "HSE06": 2.88, "DD-PBE0": 3.18, "HISS": 3.45, "HSE06, relaxed": 2.93}, "of_which_the_images'_correction_in_r²SCAN_eV": 0.13, "a_lower_form_one_hop_away": {"hop": "from H on metal to a hydroxyl", "barrier_in_r²SCAN_eV": 1.11, "formation_energy_eV": {"r²SCAN": 1.82, "HSE06": 1.69, "DD-PBE0": 2.0, "HISS": 2.31, "HSE06, relaxed": 1.75}}, "to_add_for_a_free_energy_eV": {"for its O, against 0.2 bar of O₂": {"100 °C": -0.38}, "for its H, against 0.05 bar of H₂": {"100 °C": 0.3}, "note": "Those two gases can't be in equilibrium together. In H₂, water sets a far lower potential for O, which wasn't calculated."}}, {"charge": "0", "starting_structures": "7, of which 5 gave electrons to the conduction band", "hydrogen_is": "H on metal", "hydrogen": [{"nearest_O_Å": 2.569, "its_metals": "Zn at 1.65 Å (4 O), In at 1.85 Å (4 O)", "Bader_charge_e": -0.42}], "trapped_electrons": {"of_the_highest_filled_level": "In with 5 O has 19% (and gains 0.42 e), Zn with 3 O has 15% (and gains 0.26 e)", "closest_of_those_metals": "In–Zn at 2.86 Å, against 3.23 in the perfect film"}, "from_the_chosen_site_Å": 2.39, "film's_change": {"furthest_move": "O by 1.42 Å", "move_over_0.5_Å": "5 O and 1 Zn", "bonds_broken": "2 In–O and 3 Zn–O", "bonds_made": "1 In–O and 3 Zn–O"}, "trapped_electrons'_Kohn–Sham_level_eV": {"r²SCAN": -0.45, "HSE06": -1.15, "DD-PBE0": -1.81, "HISS": -1.82, "HSE06, relaxed": -1.12}, "formation_energy_eV": {"r²SCAN": 4.25, "HSE06": 4.29, "DD-PBE0": 4.3, "HISS": 4.79, "HSE06, relaxed": 4.29}}, {"charge": "−1", "starting_structures": "65, of which 37 gave electrons to the conduction band, 3 went to another place or bonding and 1 trapped their charge elsewhere in the film", "hydrogen_is": "H on metal", "hydrogen": [{"nearest_O_Å": 2.535, "its_metals": "Zn at 1.63 Å (4 O), In at 1.84 Å (4 O)", "Bader_charge_e": -0.43}], "trapped_electrons": {"of_the_highest_filled_level": "In with 4 O has 12% (and gains 0.60 e), Zn with 3 O has 11% (and gains 0.37 e)", "closest_of_those_metals": "In–Zn at 2.67 Å, against 3.23 in the perfect film"}, "from_the_chosen_site_Å": 2.56, "film's_change": {"furthest_move": "O by 1.50 Å", "move_over_0.5_Å": "3 O", "bonds_broken": "2 In–O and 1 Zn–O", "bonds_made": "1 In–O and 1 Zn–O"}, "atoms_within_3.5_Å_xyz": "H 0.00 0.00 0.00; Zn 0.11 -0.98 -1.30; In 1.49 0.12 1.08; Zn 0.01 2.25 -0.60; O 0.63 2.02 1.40; O 0.10 1.22 -2.28; O -1.77 -1.30 -1.65; O 0.80 -1.52 2.19; O 0.63 -2.77 -0.58; O -1.98 2.23 -0.20; O 3.15 -0.34 -0.19; Zn -0.71 1.46 2.80; O 1.64 -1.24 -2.58; In -1.33 -1.52 2.63; In -2.94 0.97 1.42", "H's_wavenumbers_cm⁻¹": [1693, 1097, 557], "trapped_electrons'_Kohn–Sham_level_eV": {"r²SCAN": -0.49, "HSE06": -1.23, "DD-PBE0": -1.88, "HISS": -1.85, "HSE06, relaxed": -1.24}, "formation_energy_eV": {"r²SCAN": 4.13, "HSE06": 3.8, "DD-PBE0": 3.51, "HISS": 3.89, "HSE06, relaxed": 3.78}, "of_which_the_images'_correction_in_r²SCAN_eV": 0.06, "to_add_for_a_free_energy_eV": {"for its O, against 0.2 bar of O₂": {"100 °C": -0.38}, "for its H, against 0.05 bar of H₂": {"100 °C": 0.32}, "note": "Those two gases can't be in equilibrium together. In H₂, water sets a far lower potential for O, which wasn't calculated."}}], "level_(+1/−1)_from_the_conduction_edge_eV": {"r²SCAN": 0.65, "HSE06": 0.46, "DD-PBE0": 0.16, "HISS": 0.22, "HSE06, relaxed": 0.42}, "that_level_with_the_lower_forms_one_hop_away_eV": {"r²SCAN": 1.16, "HSE06": 1.06, "DD-PBE0": 0.76, "HISS": 0.79, "HSE06, relaxed": 1.01}, "stable_charge_at_the_conduction_edge,_before_any_hop": {"r²SCAN": "+1", "HSE06": "+1", "DD-PBE0": "+1", "HISS": "+1", "HSE06, relaxed": "+1"}, "those_methods_agree_on_it": true, "formation_energy_of_this_site's_vacancy_with_no_H,_before_any_settling_elsewhere,_by_charge_eV": {"+2": {"r²SCAN": 3.68, "HSE06": 3.87, "DD-PBE0": 4.48, "HISS": 4.87, "HSE06, relaxed": 3.96}, "0": {"r²SCAN": 3.03, "HSE06": 2.81, "DD-PBE0": 2.83, "HISS": 3.22, "HSE06, relaxed": 2.82}}, "energy_of_filling_it_from_H₂,_for_each_H,_with_electrons_at_the_conduction_edge_eV": {"from charge 0 to +1": {"r²SCAN": -0.2, "HSE06": 0.06, "DD-PBE0": 0.36, "HISS": 0.24, "HSE06, relaxed": 0.11}, "from charge +2 to +1": {"r²SCAN": -0.85, "HSE06": -0.99, "DD-PBE0": -1.3, "HISS": -1.42, "HSE06, relaxed": -1.03}}, "notes": ["At charge 0, in r²SCAN, the highest filled level lies over the conduction edge or within 0.6 eV of it, so in a larger cell the band may take its electrons."], "note_on_the_runs": "A run of rough relaxations has up to four, with the time of all and the steps of the longest.", "run_times": ["rough r²SCAN relaxations of a search, in our DFT code, 42 runs (156 atoms): 72 to 1,944 s each on 4 vCPUs (AMD EPYC, Intel Xeon).", "relaxations with a learned potential, and not DFT, 2 runs (156 atoms): 3 to 4 s each on one shared H100.", "r²SCAN relaxation and single point, in our DFT code, 4 runs (156 atoms): 136 to 771 s each on 8 vCPUs (AMD EPYC, Intel Xeon).", "single points in HSE06, DD-PBE0, HISS, with the search for lower states, in our DFT code (156 atoms): 54 s on one H100.", "HSE06 relaxation and single point, in our DFT code (156 atoms): 22 s on one H100.", "r²SCAN force constants by finite differences, in our DFT code, 3 runs (156 atoms): 151 to 830 s each on 8 vCPUs (AMD EPYC, Intel Xeon).", "single points in HSE06, DD-PBE0, HISS, with the search for lower states, in our DFT code, 2 runs (156 atoms): 1,530 to 11,495 s each on 16 vCPUs (Intel Xeon).", "HSE06 relaxation and single point, in our DFT code, 2 runs (156 atoms): 543 to 1,935 s each on 16 vCPUs (AMD EPYC).", "the molecule O₂ in each method, in our DFT code (2 atoms): 65 s on one H200.", "the molecule H₂ in each method, in our DFT code (2 atoms): 80 s on one H200.", "rough r²SCAN relaxations of a search, in our DFT code (156 atoms): 7 s on one H200.", "r²SCAN relaxation and single point, in our DFT code (156 atoms): 18 s on one H200.", "single points in HSE06, DD-PBE0, HISS, with the search for lower states, in our DFT code (156 atoms): 35 s on one H200.", "HSE06 relaxation and single point, in our DFT code (156 atoms): 27 s on one H200.", "single points in r²SCAN, HSE06, DD-PBE0, HISS, with the search for lower states, in our DFT code (156 atoms): 111 s on one H200.", "single points in HSE06, with the search for lower states, in our DFT code (156 atoms): 34 s on one H200."]}